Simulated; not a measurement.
{"formula": "NpOsPN", "space_group": "P4/nmm", "property": "orbital make-up of the electronic states", "method": {"name": "r²SCAN, with Löwdin's projections of the states", "program": "our DFT code", "known_error": "In our tests on 61 crystals, our DFT code and VASP agreed within 0.05 eV on a centre and 1 point on a share nine times in ten, but another choice of orbitals often changes a share by 10 to 60% of itself, and typically moves a centre by 0.1 eV, or by 0.3 for an early metal's d and 0.7 for a metal's p."}, "notes": ["Our DFT code projects the states on free atoms' orbitals, made orthogonal by Löwdin's method, and our own script averages over energy, so counts and shares are approximate.", "A shell's centre is the mean energy of the middle 80% of its filled states, over all its element's atoms, and its marks are the means around their 10% and 90% points. Its count includes its share of the bonds, so a formally empty shell has one too.", "What a shell has below the lowest energy that is counted, as in the 2s bands of N, O and F, is left out, so its count can be short.", "Energies are from the Fermi level, and states are counted down to −12 eV. A shell may have gaps between its marks, so its centre is a mean and needn't be a level. Weight in a distant band can pull a mark far out, and the centre too.", "In reality the 5f states of Np are much changed by spin–orbit coupling and by correlation, which are left out, so their figures are only a rough guide.", "Densities of states are of both spins, and are converged to about 5%, except beside narrow peaks and in dips. Those at the Fermi level are averaged over about 0.1 eV, so beside a steep edge they take in its tail.", "The rest of the states lies in shells that aren't named, such as most elements' outer s, or in no orbital, as between the atoms. Most metals' empty p shells aren't projected on, so their neighbours' counts and shares take in part of that weight.", "The d shell of Np is wide enough to take in part of the neighbours' states, so its weight in the filled states and at the Fermi level can be too high.", "These states are calculated without spin–orbit coupling, which would split Os 5d.", "The remaining notes are on the crystal's structure and ground state.", "A partly filled 5f shell has several states in r²SCAN, and a calculation can end in one that is up to 0.1 eV per atom above the lowest, with another gap and another ranking of the magnetic orders. In our tests, r²SCAN's volumes for metals with moments on uranium, plutonium or americium ran from 6% too small to 15% too large.", "The ground state's moments on neptunium are the spins alone, without the orbital moments that spin–orbit coupling brings. The real moments on neptunium, and their order, may be quite different, and in many such metals they vanish.", "DFT can miss strong correlation in the 5f bands of neptunium, so the real states at the Fermi level may be quite different.", "r²SCAN can give a metal moments that are too large, or that the real one lacks, and can choose the wrong order."], "structure": {"origin_choice": 2, "cell": {"a": 3.991, "c": 7.949}, "sites": [["Np", "2c", 0.25, 0.25, 0.365], ["Os", "2a", 0.75, 0.25, 0], ["P", "2c", 0.25, 0.25, 0.8509], ["N", "2b", 0.75, 0.25, 0.5]], "relaxed_in": "r²SCAN", "starting_structure": "a calculated one from the Alexandria database"}, "values": {"filled_shells": {"Np 6d": {"electrons_per_atom": 1.8, "centre_eV": -3.81, "lower_mark_eV": -5.9, "upper_mark_eV": -1.5}, "Np 5f": {"electrons_per_atom": 3.9, "centre_eV": -1.17, "lower_mark_eV": -3.3, "upper_mark_eV": -0.3}, "Os 5d": {"electrons_per_atom": 7.1, "centre_eV": -3.16, "lower_mark_eV": -6.3, "upper_mark_eV": -0.8}, "P 3p": {"electrons_per_atom": 3.3, "centre_eV": -4.95, "lower_mark_eV": -6.9, "upper_mark_eV": -1.9}, "N 2p": {"electrons_per_atom": 3.6, "centre_eV": -3.46, "lower_mark_eV": -4.7, "upper_mark_eV": -2.2}}, "states_at_the_fermi_level_per_eV_per_atom": 0.56, "mean_states_per_eV_per_atom_in_ranges_from_the_fermi_level": {"−1.5 to 0 eV": 0.91, "−0.3 to 0 eV": 0.55, "0 to 0.3 eV": 0.61, "0 to 1.5 eV": 0.75}, "shares_at_the_fermi_level_percent": {"Np 5f": 55, "Os 5d": 23, "P 3p": 7, "Np 6d": 6, "N 2p": 4, "the rest": 6}, "states_at_the_fermi_level_per_eV_per_atom_of_its_element": {"Np 6d": 0.13, "Np 5f": 1.21, "Os 5d": 0.51, "P 3p": 0.15, "N 2p": 0.079}}, "ground_state": {"method": "r²SCAN", "program": "our DFT code", "energy_above_hull_meV_per_atom": 0, "magnetic_order": "ferromagnetic"}, "notes_on_the_results": {"notes": ["Within 1.5 eV of the Fermi level the density of states, per eV and atom and averaged over about 0.1 eV, is highest (1.50) at −0.95 eV. It stays above half of that from −1.43 to −0.28 eV. Within 1.5 eV of the Fermi level it is lowest (0.47) at +1.40 eV."]}, "run_times": {"this_property": ["Our DFT code, r²SCAN single point with density of states (8 atoms, 405 k-points, 2,601-point k-mesh for the density of states, spin-polarised): 38 s on 16 vCPUs (Intel Xeon)."]}}